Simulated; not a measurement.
{"formula": "Hf4AlSi4", "space_group": "C2/m", "property": "surface energy and work function", "of": {"face": "(0 0 1)", "terminations": ["Al, with HfSi at 1.31 Å beneath it as cut", "HfSi, with HfSi at 1.89 Å and HfSi at 3.73 Å beneath it as cut"]}, "method": {"name": "r²SCAN on a slab", "program": "dft", "known_error": "In our r²SCAN tests, work functions were 0.2 eV too low on average and up to 0.7 (37 faces of 16 crystals), and five elements' mean surface energies within 21% of measurement; compounds' are untested."}, "notes": ["The surface stress is rough: in our test on one face of a metal, it went from 0.8 to 1.9 N/m with the mesh and the thickness.", "The cut breaks 21.9 Hf–Al (2.96 to 3.23 Å), 11.0 Al–Si (2.49 Å), 11.0 Hf–Hf (3.39 Å) and 11.0 Hf–Si (2.79 Å) bonds per nm², for the two new faces together.", "The slab's two sides differ, so its energy and stress are their means, and any pair of numbers is in the order of the terminations.", "The slab is bare and stoichiometric. A learned potential (PET-OMat) chose its cut and starting positions, from which r²SCAN relaxed it, with its middle held. A reconstruction may have been missed, and no other thickness was tried.", "The values leave out spin–orbit coupling."], "values": {"mean_surface_energy_J_per_m2": 1.69, "work_function_eV": [4.45, 3.77], "mean_tensile_surface_stress_averaged_over_directions_N_per_m": 1.8, "outer_atoms_move_out_from_slab_middle_A": [{"Al": -0.03}, {"Si": 0.1, "Hf": -0.2}]}, "structure": {"cell": {"a": 9.677, "b": 3.775, "c": 8.878, "beta": 111.68}, "sites": [["Hf", "4i", 0.1067, 0, 0.387], ["Hf", "4i", 0.2524, 0, 0.8422], ["Al", "2a", 0, 0, 0], ["Si", "4i", 0.3819, 0, 0.3891], ["Si", "4i", 0.4566, 0, 0.1606]], "relaxed_in": "r²SCAN", "starting_structure": "a guess, made by putting other elements into another crystal's structure, and relaxing or resizing it with learned potentials", "slab": {"atoms": 18, "thickness_A": 16.5, "surface_cell": {"a": 3.77, "b": 5.19, "gamma": 111.3}}}, "ground_state": {"method": "r²SCAN", "program": "dft", "energy_above_hull_meV_per_atom": 5, "magnetic_order": "none"}, "notes_on_the_results": {"notes": ["Another cut of this face gives 1.59 J/m²."]}, "run_times": {"this_property": ["The learned potential PET-OMat, first guess at the structure, which DFT may not use (9 atoms): 9 s on 4 vCPUs (AMD EPYC).", "The learned potential PET-OMat, screening and relaxations of candidate slabs, 3 runs (at most 112 atoms): from 30 s (1 face) to 4.3 min (15 faces) on 16 vCPUs (AMD EPYC), summing to 5.3 min.", "r²SCAN relaxation in a fixed cell, 5 runs (cell with vacuum): from 66 s (36 atoms, 35 k-points, 5 steps) to 97 s (72 atoms, 16 k-points, 4 steps) on 16 vCPUs, summing to 6.8 min.", "r²SCAN single point, 10 runs: from 45 s (9 atoms, 1,470 k-points) to 2.5 min (54 atoms, 42 k-points, cell with vacuum) on 16 vCPUs, summing to 15 min.", "Together these used 7.2 vCPU-hours.", "These runs were for 5 cuts of its faces together."]}}